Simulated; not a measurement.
{"formula": "La2Ni4CuSb3", "space_group": "P-4m2", "property": "Mössbauer parameters", "of": {"nucleus": "121Sb"}, "method": {"name": "r²SCAN", "program": "dft", "known_error": "In our tests its isomer shifts missed 16 measured ones by 0.5 mm/s on average, and its quadrupole couplings missed 83 measured ones of various elements, three of them Sb's, by 10% in the median."}, "notes": ["The parameters are for atoms at rest. Velocities are for the γ ray of 37.13 keV. The coupling is eQVzz, for the ground level's tabulated quadrupole moment Q of −543 mb (Stone, IAEA, INDC(NDS)-0833, 2021). A site's number counts its element's sites in the structure's order.", "The isomer shift is against InSb, from the density at the nucleus by a straight line that is fitted to the measured shifts of 16 sites. In our tests that line put InSb itself at +0.47 mm/s, and not at zero. How well it ranks similar crystals hasn't been tested.", "Spin–orbit coupling is left out, which can move the gradients at and beside Sb. In our tests it moved some heavy elements' by next to nothing, and Bi's in Bi₂Se₃ by over half.", "Where the asymmetry is near 1, the signs and Vzz's axis say little."], "caution": "Some of these results are doubtful; see the notes after them.", "values": {"sites": {"Sb1": {"isomer_shift_mm_per_s": 2.02, "quadrupole_coupling_mm_per_s": 3.25, "Vzz_1e21_V_per_m2": -7.41, "asymmetry": 0, "Vzz_axis": "along c"}, "Sb2": {"isomer_shift_mm_per_s": 2.25, "quadrupole_coupling_mm_per_s": 1.24, "Vzz_1e21_V_per_m2": 2.82, "asymmetry": 0.99}}, "mean_isomer_shift_mm_per_s": 2.18}, "structure": {"cell": {"a": 4.381, "c": 9.965}, "sites": [["La", "2g", 0, 0.5, 0.2482], ["Ni", "1a", 0, 0, 0], ["Ni", "1b", 0.5, 0.5, 0], ["Ni", "2g", 0, 0.5, 0.6169], ["Cu", "1c", 0.5, 0.5, 0.5], ["Sb", "1d", 0, 0, 0.5], ["Sb", "2g", 0, 0.5, 0.8694]], "relaxed_in": "r²SCAN", "starting_structure": "a calculated one from the Alexandria database"}, "ground_state": {"method": "r²SCAN", "program": "dft", "energy_above_hull_meV_per_atom": 17, "magnetic_order": "none"}, "notes_on_the_results": {"notes": ["At Sb2 the asymmetry is so near 1 that the quadrupole coupling and Vzz have no sign.", "By Löwdin's projections, Sb1's valence shell holds 1.54 s and 3.81 p electrons, of which the p orbital along the axis of Vzz holds 1.26 electrons, and the two across it 1.27 each on average; Sb2's valence shell holds 1.53 s and 3.76 p electrons, of which the p orbital along the axis of Vzz holds 1.27 electrons, and the two across it 1.25 each on average. These counts move charge from anions to cations, so they compare only between sites with like neighbours, and to about 0.03 electron. In our tests an imbalance of under 0.2 electron followed the gradient poorly. In a few test crystals an s electron was worth about −19 mm/s of shift, and a p electron +1."]}, "run_times": {"this_property": ["r²SCAN single point with electric field gradients (10 atoms, 2,028 k-points): 43 s on 16 vCPUs (AMD EPYC).", "r²SCAN single point with electric field gradients (10 atoms, 968 k-points): 96 s on 4 vCPUs (AMD EPYC).", "r²SCAN single point (10 atoms, 486 k-points): 69 s on 4 vCPUs (AMD EPYC).", "Together these used 22 vCPU-minutes."]}}